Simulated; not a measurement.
{"formula": "Y3Mg3Rh2Pt", "space_group": "P-62m", "property": "plasma frequency and Fermi velocity", "method": {"name": "r²SCAN", "program": "The DFT code and BoltzTraP2 26.3.1", "known_error": "In our tests on 28 metals, its plasma frequencies missed the measured ones by 13% in the median and were mostly too high, most of all in the magnets Fe and FeSn, at 1.7 and 2.6 times the measured."}, "notes": ["BoltzTraP2 interpolated the bands from 252 irreducible k-points. The sums over the Fermi surface are at 300 K, without spin–orbit coupling. The plasma frequency is Drude's, unscreened. All electrons are taken to have one mean free path λ, which isn't calculated. Correlations that make electrons heavier are left out."], "structure": {"cell": {"a": 7.31, "c": 4.04}, "sites": [["Y", "3f", 0.4125, 0, 0], ["Mg", "3g", 0.7546, 0, 0.5], ["Rh", "2d", "1/3", "2/3", 0.5], ["Pt", "1a", 0, 0, 0]], "relaxed_in": "r²SCAN", "starting_structure": "a calculated one from the Open Quantum Materials Database"}, "values": {"plasma_frequency_eV": 3.2, "rms_fermi_velocity_1e5_m_per_s": 3.4, "resistivity_times_mean_free_path_1e-16_ohm_m2": 18.7, "lowest_plasma_frequency_eV": 2.93, "highest_plasma_frequency_eV": 3.68, "resistivity_times_mean_free_path_along_best_axis_1e-16_ohm_m2": 14.1, "resistivity_times_mean_free_path_along_worst_axis_1e-16_ohm_m2": 22.4}, "ground_state": {"method": "r²SCAN", "program": "dft", "energy_above_hull_meV_per_atom": 8, "magnetic_order": "none"}, "notes_on_the_results": {"notes": ["The plasma frequency is 2.93 eV in the ab plane and 3.68 along c, with a root mean square of 3.20. On their own k-mesh, these sums have 0.70 states per eV and atom at the Fermi level.", "The resistivity times λ is 22.4 × 10⁻¹⁶ Ω m² in the ab plane and 14.1 along c, with a harmonic mean of 18.7."]}, "run_times": {"this_property": ["r²SCAN single point with band energies (9 atoms, 360 k-points, bands at 56 k-points): 23 s on 4 vCPUs (AMD EPYC).", "r²SCAN single point with band energies, 4 runs (9 atoms, 360 k-points): from 14 s (bands at 252 k-points) to 18 s (bands at 320 k-points) on 16 vCPUs (AMD EPYC), summing to 65 s.", "BoltzTraP2, band interpolation and Boltzmann transport, 3 runs (9 atoms, 6 bands): from 4 s (56 irreducible k-points) to 5 s (252 irreducible k-points) on 4 vCPUs (Intel Xeon), summing to 14 s.", "Together these used 20 vCPU-minutes."]}}